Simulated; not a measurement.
{"formula": "CaAl2Te4", "space_group": "P4/nbm", "property": "refractive index and optical absorption", "method": {"name": "r²SCAN+rVV10 by independent particles, moved to HSE06's gap, without excitons, local fields, phonons or spin–orbit coupling", "program": "dft", "known_error": "In our tests on 54 crystals with direct gaps over 1.2 eV, it missed the refractive index measured below the gap by 3% on average, while Abbe numbers were about a quarter too high, and absorption near the edge was often only half the measured."}, "notes": ["If p, d or f levels of Te form a band edge, spin–orbit coupling mixes them, which can brighten a weak or forbidden transition, though not one that parity forbids.", "The onsets share the error of HSE06's gap. In our tests on 150 semiconductors to which it gave 1 to 4 eV, HSE06 missed the measured gap by 0.3 eV on average, and was up to about 1 eV too narrow in ionic ones.", "The remaining notes are on the crystal's structure and ground state.", "The gap in r²SCAN+rVV10 is typically 20 to 30% too narrow, by our tests.", "With spin–orbit coupling a gap in r²SCAN+rVV10 is usually too narrow, so it needn't be nearer the real one than the gap without."], "caution": "Some of these results are doubtful; see the notes after them.", "structure": {"origin_choice": 2, "cell": {"a": 8.08, "c": 6.703}, "sites": [["Ca", "2a", 0.25, 0.25, 0], ["Al", "2c", 0.75, 0.25, 0], ["Al", "2d", 0.75, 0.25, 0.5], ["Te", "8m", 0.0725, 0.9275, 0.2474]], "relaxed_in": "r²SCAN+rVV10", "starting_structure": "a calculated one, made by putting other elements into a structure from the Materials Project or the Crystallography Open Database and relaxing it with the learned potential PET-OMat"}, "values": {"refractive_index_at_long_wavelengths": 2.72, "electronic_permittivity": 7.4, "refractive_index_at_589_nm": 2.99, "refractive_index_at_589_nm_by_polarisation": {"across c": 2.89, "along c": 3.17}, "birefringence_at_long_wavelengths": 0.205, "birefringence_at_589_nm": 0.28, "abbe_number": null, "onset_of_direct_absorption_at_1_per_μm_eV": 2.82, "onset_above_band_gap_eV": 0.84, "onset_of_direct_absorption_at_10_per_μm_eV": 3.29, "direct_absorption_at_589_nm_per_μm": 0.079, "efficiency_of_an_ideal_solar_cell_0.5_μm_thick_by_direct_absorption_percent": 7.1}, "ground_state": {"method": "r²SCAN+rVV10", "program": "dft", "energy_above_hull_meV_per_atom": 7, "magnetic_order": "none"}, "notes_on_the_results": {"notes": ["Every transition is moved up by 0.27 eV, which makes the least direct gap 2.04 eV, as in HSE06. The band gap in HSE06 is 1.99 eV, and without phonons nothing is absorbed between the two.", "The transition across r²SCAN+rVV10's least direct gap, at Γ, is weak: its Kane energy 2|p|²/m is 0.28 eV, as a mean over polarisations (0.00 across c and 0.85 along c). The first transition at that point whose mean Kane energy is 1 eV or more lies 1.43 eV higher.", "Direct absorption that is under 1 per μm, but can still matter in a thick piece, begins at the least direct gap of 2.04 eV.", "The polarisations' onsets lie close together: their spread, from where one reaches 1 per μm to where all do, is 0.02 eV.", "Up to 9 eV, the mean ε₂, smoothed, has a peak of 19 at 4.7 eV.", "Light of 589 nm lies above the direct gap, so the index there is the real part of a complex one, which we haven't tested and which can change fast with the wavelength. The mean index rises by 0.2479 from 656 to 486 nm, for an Abbe number of 8.0, which doesn't count, since the crystal absorbs at or near those wavelengths.", "Sunlight (AM1.5G) offers 14.9 mA/cm² above the band gap of 1.99 eV, of which a film 500 nm thick on a mirror, with no reflection at its front, absorbs 4.7 by direct transitions. With only the radiative loss of a perfect absorber with that gap, a film's efficiency would be 7.1%.", "Spin–orbit coupling, which is left out, narrows the least direct gap by 0.21 eV, and may move the onsets by as much. The absorption at 589 nm could then be much stronger."]}, "run_times": {"this_property": ["HSE06 single point with band energies (14 atoms, 36 k-points, bands at 2 k-points): 26 s on 16 vCPUs (Intel Xeon).", "r²SCAN+rVV10 single point with independent-particle optics, 2 runs (14 atoms, 48 k-points): 30 s (1 k-point for the optics, 38 empty bands) and 5.6 min (87 empty bands) on 4 vCPUs (AMD EPYC).", "Together these used 31 vCPU-minutes."]}}